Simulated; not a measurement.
{"material": "amorphous Al₄₇Si₂₉P₁₅Li₉ oxide", "nominal_atomic_percent": {"Al": 17.38, "Li": 3.33, "O": 63.03, "P": 5.55, "Si": 10.72}, "how_its_cells_were_made": "The learned potential PET-MAD-S 1.6 cooled 6 melts of about 100 atoms (starting temperature 4000 to 4400 K) at 110 to 120 K/ps, with its pressure corrected to DFT's, to 45% of their starting temperature, and then to 300 K in a few ps. VASP, in r²SCAN+rVV10 without spin, then relaxed each glass's atoms and volume at 0 K. Springs kept the hot anions from pairing. So fast a quench leaves more disorder than a real glass has, and the composition may really crystallise or unmix.", "cell": "Number 1 of 6. One cell's values scatter about the glass's.", "atoms_in_the_cell": {"Al": 17, "Li": 3, "O": 64, "P": 6, "Si": 11}, "structure": {"method": "A learned potential's quench, last relaxed in r²SCAN+rVV10 by our DFT code.", "cubic_cell_side_angstrom": 10.754, "positions_angstrom": {"Al": [[10.19, 4.58, 8.99], [1.81, 10.66, 0.51], [6.83, 1.65, 2.59], [4.65, 3.7, 10.24], [3.25, 10.24, 8.51], [8.74, 3.11, 3.54], [6.08, 9.21, 9.24], [4.73, 6.18, 5.05], [7.99, 0.1, 5.2], [4.36, 8.76, 0.46], [10.52, 9.45, 6.03], [1.86, 6.61, 4.49], [9.16, 8.86, 3.06], [2.21, 1.55, 4.0], [7.3, 4.36, 8.81], [6.31, 4.92, 2.57], [5.17, 9.39, 6.13]], "Li": [[6.21, 6.82, 7.6], [8.97, 2.84, 0.55], [0.56, 1.85, 5.93]], "O": [[9.84, 8.46, 7.38], [5.58, 3.76, 8.62], [5.79, 2.51, 0.08], [4.66, 4.19, 2.21], [6.03, 5.77, 4.01], [5.03, 9.23, 2.59], [8.75, 3.93, 9.7], [5.83, 10.73, 10.39], [9.55, 8.07, 1.36], [4.15, 9.21, 9.52], [5.06, 7.99, 4.87], [6.87, 5.79, 1.18], [9.16, 3.17, 5.28], [1.82, 7.37, 2.97], [9.77, 10.41, 2.43], [3.5, 10.33, 1.02], [1.02, 4.4, 9.58], [10.22, 4.05, 7.27], [0.8, 6.76, 0.58], [6.59, 9.79, 4.94], [10.43, 8.4, 9.78], [1.18, 2.17, 8.34], [9.94, 6.29, 8.63], [5.85, 8.69, 7.56], [3.07, 4.08, 7.86], [9.3, 9.71, 4.84], [3.12, 2.92, 10.18], [9.76, 7.32, 3.9], [4.79, 2.84, 6.29], [2.65, 3.06, 3.18], [3.31, 5.35, 4.05], [7.58, 1.19, 0.99], [1.68, 10.62, 9.41], [9.85, 0.63, 9.05], [6.95, 6.04, 9.21], [1.04, 9.16, 0.89], [7.46, 8.39, 2.99], [1.08, 8.34, 5.56], [3.72, 1.05, 7.99], [1.33, 7.56, 8.07], [4.67, 0.24, 5.76], [2.96, 0.1, 3.48], [0.49, 1.31, 3.99], [4.77, 5.41, 10.49], [2.36, 5.08, 1.77], [5.91, 7.95, 10.64], [7.72, 4.23, 7.09], [7.86, 1.35, 3.98], [5.07, 5.48, 6.66], [0.52, 0.03, 6.94], [2.94, 6.8, 5.91], [9.24, 4.89, 3.28], [0.53, 5.49, 4.63], [2.49, 1.8, 5.7], [0.99, 1.12, 1.36], [3.19, 9.19, 7.05], [7.42, 1.51, 9.23], [8.25, 0.52, 6.88], [5.22, 1.09, 2.55], [3.4, 7.42, 0.89], [9.06, 5.67, 5.65], [7.79, 9.69, 9.06], [7.17, 3.38, 2.72], [9.68, 2.39, 2.25]], "P": [[9.03, 4.23, 6.35], [9.84, 5.88, 4.25], [10.55, 7.63, 8.41], [6.62, 1.25, 10.55], [0.03, 8.11, 0.55], [3.28, 4.37, 2.8]], "Si": [[2.11, 3.38, 9.01], [8.34, 0.29, 8.47], [3.9, 1.46, 6.43], [0.58, 0.68, 8.43], [4.18, 10.66, 2.51], [2.19, 8.0, 6.7], [6.13, 6.3, 10.62], [10.57, 1.04, 2.5], [6.13, 8.72, 3.76], [2.16, 6.72, 1.56], [4.61, 4.08, 7.31]]}}, "density": {"method": "The volume that VASP's r²SCAN+rVV10 gave after the learned potential's quench.", "known_error": "It was 4% from the measured density (root mean square) in 45 oxide glasses and dense films.", "g_per_cm3": 2.67}, "thermal_conductivity": {"method": "Calculated by the harmonic theory of Allen and Feldman, in r²SCAN+rVV10 without spin, by our plane-wave PAW DFT code. That relaxed the cell's atoms again at its volume, to 0.003 eV/Å, and found its force constants by perturbation theory, at 500 eV and Γ. They were interpolated to 4×4×4 wavevectors, with the long-ranged forces of the Born charges. A mode's diffusivity sums its couplings to the others by the heat flux, and we gave that sum's delta function a Gaussian's standard deviation of 1.5 meV, which is four spacings of the lower half of the modes. The modes have Bose–Einstein statistics, and the structure is frozen at every temperature. Anharmonicity, the long free paths of sound waves, any electrons' heat and a film's interfaces are left out.", "known_error": "It usually reads low, and it failed its check on films. For about 55 bulk oxide glasses at room temperature, it gave a median 0.8 of the measured value, and 0.65 to 1.1 for eight in ten. About a quarter of those were measured as diffusivities, which we multiplied by our own heat capacities. For 19 oxide and nitride films the median was 0.8 too, but that range was 0.5 to 1.6, and it predicted the changes between one laboratory's films no better than assuming none. In–Zn and In–Ga–Zn oxides read 0.45 to 0.75, and no oxide of Hf or Zr could be checked. Other temperatures are nearly unchecked, and the cold values can be much lower still, as Si₃N₄'s was at 100 K.", "at_300_k_w_per_m_k": 0.978, "along_x_y_and_z_at_300_k_w_per_m_k": [0.993, 0.942, 0.999], "by_temperature_w_per_m_k": {"100 K": 0.452, "150 K": 0.652, "200 K": 0.796, "250 K": 0.9, "300 K": 0.978, "400 K": 1.08, "500 K": 1.15, "600 K": 1.19}}, "dielectric_response": {"method": "Perturbation theory in r²SCAN+rVV10 by our DFT code, on a shifted 2×2×2 mesh, with the ions' part from the harmonic modes at Γ. One soft mode can dominate that part in a cell.", "known_error": "These weren't themselves checked against measurements. In 356 oxide cells both constants were a median 2% above those of a method in VASP, whose static constant erred by about 25% against measured oxides. That one was 1.6 to 1.8 times too high for five of nine films with much La or Zr, and only 0.4 to 0.6 of the four highest measured constants, those of Nb₂O₅, SrTa₂O₆, LaLuO₃ and a bismuth borate.", "electronic_dielectric_constant": 2.46, "static_dielectric_constant": 5.95, "mean_born_charges_e": {"Al": 2.78, "Li": 1.1, "O": -1.65, "P": 3.51, "Si": 3.1}}, "run_times": ["r²SCAN+rVV10 relaxation, perturbation theory with a field and Allen–Feldman sums in our DFT code (101 atoms): 417 s on 16 vCPUs (AMD EPYC)."]}